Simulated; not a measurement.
{"formula": "Ca2LaAu", "space_group": "Cmcm", "property": "magnetic ground state among collinear orders", "method": {"name": "r²SCAN", "program": "dft", "known_error": "On metals with no moment on V to Ni or in an f shell in our tests, it told rightly whether a magnet has a net moment or is an antiferromagnet in 4 of 7, gave moments to 7 of 18 that have no magnetic order, and made weak magnets' moments several times too large. Its competing phases and elements may have used any of our builds. Put on one zero, their energies agreed within 0.13 meV per atom in nine of ten, but about one magnetic run in fifty ended in another state."}, "notes": ["The moments are spins alone, and a site's is that within a sphere whose radius is about 0.4 of its atom's shortest bond.", "The values with spin–orbit coupling rest on a further run, with no atom moved and the spins started along c. All the others leave it out.", "r²SCAN can give a metal moments that are too large, or that the real one lacks, and can choose the wrong order."], "caution": "Some of these results are doubtful; see the notes after them.", "structure": {"cell": {"a": 3.962, "b": 13.231, "c": 10.178}, "sites": [["Ca", "8f", 0, 0.1436, 0.0693], ["La", "4c", 0, 0.4297, 0.25], ["Au", "4c", 0, 0.7561, 0.25]], "relaxed_in": "r²SCAN", "starting_structure": "a calculated one from the Alexandria database"}, "values": {"magnetic_order": "ferromagnetic", "kind_of_order_is_decided_in_this_method": false, "net_moment_μB_per_formula_unit": 0.21, "magnetisation_T": 0.019, "site_moments_μB": {"La": 0.07}, "spin_polarisation_at_fermi_level_percent": -18, "with_spin_orbit": {"net_spin_moment_μB_per_formula_unit": 0.25}, "without_it_on_the_same_k_points": {"net_spin_moment_μB_per_formula_unit": 0.23}, "list_of_orders": [{"order": "parallel spins", "energy_meV_per_magnetic_atom": 0}, {"order": "spins opposed in none of the La–La pairs at 6.71 Å and all at 6.91 Å (0.2 μB on La)", "energy_meV_per_magnetic_atom": 29}, {"order": "parallel spins on La with the smaller La opposed", "energy_meV_per_magnetic_atom": 29}, {"order": "no moments", "energy_meV_per_magnetic_atom": 61}]}, "ground_state": {"method": "r²SCAN", "program": "dft", "energy_above_hull_meV_per_atom": 55}, "notes_on_the_results": {"notes": ["By their coarse meshes of k-points, the list's energies can be several meV off.", "The polarisation is averaged over about 0.1 eV, and is negative since it favours the minority spin.", "The magnetic order is undecided, since a rougher run with opposed spins, which are slight within the atomic spheres, ended near or below parallel spins and wasn't followed up. The values are for the lowest of the other states.", "No state is clearly lower than this one, of those found from 11 collinear starts. The list's distances and energies, per La, are from rougher runs with fewer k-points, on the structure relaxed from parallel spins. With the two compared states relaxed and with the full k-points, the best other state lies 21 meV per La higher. One rougher run, whose opposed spins are slight within the atomic spheres, ended 1.9 meV per La above parallel spins, and isn't counted among the other states. So parallel spins may lead by less or not at all."]}}